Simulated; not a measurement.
{"formula": "Na4FeIn3O8", "space_group": "R-3m", "property": "band gap", "method": {"name": "HSE06, without phonons or spin–orbit coupling", "program": "dft", "known_error": "In our tests on 44 magnetic insulators of 3d metals, HSE06 missed the measured gap, mostly an edge of absorption, by 0.7 eV on average, and was usually too wide."}, "notes": ["Excitations within a partly filled d shell can absorb light far below this gap.", "HSE06 with spin–orbit coupling isn't set up here for magnets.", "Spin–orbit coupling, which is left out, may change this gap.", "The remaining notes are on the crystal's structure and ground state.", "r²SCAN+U can choose the wrong magnetic order, or give one to a crystal that really has none."], "values": {"band_gap_eV": 3.5, "gap_type": null, "least_direct_gap_eV": null, "band_gap_with_spin_orbit_eV": null, "sizes_of_the_largest_moments_within_atomic_spheres_μB": {"Fe": 4.11}}, "structure": {"cell": {"a": 6.385, "c": 16.244}, "sites": [["Na", "3a", 0, 0, 0], ["Na", "9e", 0.5, 0, 0], ["Fe", "3b", 0, 0, 0.5], ["In", "9d", 0.5, 0, 0.5], ["O", "6c", 0, 0, 0.2384], ["O", "18h", 0.1599, 0.8401, 0.5699]], "relaxed_in": "r²SCAN+U (U = 2.5 eV on Fe)", "starting_structure": "a calculated one from the Alexandria database"}, "ground_state": {"method": "r²SCAN+U", "program": "dft", "energy_above_hull_meV_per_atom": 19, "band_gap_eV": 2.54, "magnetic_order": "antiferromagnetic"}, "notes_on_the_results": {"notes": ["Whether the gap is direct is left open, since the calculated cell, of 32 atoms, is nearly 8 copies of a smaller one, whose bands it folds together."]}, "run_times": {"this_property": ["HSE06 single point with band energies (32 atoms, 24 k-points, bands at 6 k-points, spin-polarised): 2.8 min on 16 vCPUs (Intel Xeon)."]}}